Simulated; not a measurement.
{"formula": "NaAmIrH6", "space_group": "F-43m", "property": "relaxed structure and formation energy", "method": {"name": "r²SCAN", "program": "dft", "known_error": "On compounds of Pa to Cm in our tests, with or without rVV10, it missed over 50 measured formation enthalpies by 0.07 to 0.08 eV per atom and 147 volumes by 2.2% on average."}, "notes": ["DFT took every step of the relaxation. No distortion of lower symmetry was looked for, except any that an order of spins or orbitals brings, so the crystal may be unstable against one.", "The values with spin–orbit coupling rest on a further run, with no atom moved and the spins started along c. All the others leave it out. With Pa to Cm we haven't tested the coupling's effect on the formation energy against measurement, and it can differ much between functionals and between programs.", "The hull is built from a list of measured and predicted phases of these elements, in the same method. Most of those were relaxed by a learned potential and then loosely by DFT, which in a few left the potential's cell as it was.", "In our tests the cohesive energies of 22 transition metals missed by 0.4 eV per atom on average, and a compound carries its elements' errors in proportion.", "In our tests the cohesive energies of Th to Cm missed by up to 1 eV per atom.", "The density takes Am's mass number as 243.", "The formation energy leaves out zero-point energy, which matters with so much hydrogen.", "Our list of phases has no other structure of this formula, so none was compared.", "Nearly all the compounds of Am from which the hull is built are copies of like elements' compounds, so a missing competing phase is likelier than usual.", "A partly filled 5f shell has several states in r²SCAN, and a calculation can end in one that is up to 0.1 eV per atom above the lowest, with another gap and another ranking of the magnetic orders. In our tests against measurement, r²SCAN bound trivalent americium too weakly, by about 0.8 eV for each Am atom, and tetravalent by 0.4. So it can make americium divalent where it really isn't.", "The moments on americium are the spins alone, without the orbital moment. In trivalent americium, the usual kind, the orbital moment cancels the spin, so americium may really have no moment.", "Americium has no stable isotope, so this crystal is radioactive.", "With spin–orbit coupling a gap in r²SCAN is usually too narrow, so it needn't be nearer the real one than the gap without.", "r²SCAN can choose the wrong magnetic order, or give one to a crystal that really has none."], "values": {"formation_energy_eV_per_atom": -0.575, "energy_above_hull_meV_per_atom": 0, "cohesive_energy_eV_per_atom": 3.3, "band_gap_eV": 0.21, "gap_is_direct": true, "least_direct_gap_eV": 0.21, "density_g_per_cm3": 7.76, "volume_Å3_per_atom": 11.04, "magnetic_order": "ferromagnetic", "kind_of_order_is_decided_in_this_method": true, "net_moment_μB_per_formula_unit": 7.0, "formation_energy_with_spin_orbit_eV_per_atom": -0.561, "band_gap_with_spin_orbit_eV": 0.0, "dimensions_of_bonding": 3, "is_polar": false, "nearest_neighbours_Å": {"Ir–H": 1.68, "Am–H": 2.6, "Na–H": 2.6}, "neighbours": {"Na": "12 H at 2.60 Å [NaH₁₂ cuboctahedron]", "Am": "12 H at 2.60 Å and 4 Ir at 3.18 Å [AmH₁₂ cuboctahedron]", "Ir": "6 H at 1.68 Å, 4 Am at 3.18 Å and 4 Na at 3.18 Å [IrH₆ octahedron]", "H": "1 Ir at 1.68 Å, 2 Na at 2.60 Å and 2 Am at 2.60 Å"}, "shortest_distances_of_other_pairs_Å": {"Na–Am": 3.68}, "lowest_mixture_of_other_formulas": [{"formula": "Am3Ir2H12", "space_group": "P-3m1", "share_of_atoms": 0.63, "formation_energy_eV_per_atom": -0.557, "structure_is_by_analogy": true}, {"formula": "Na3IrH6", "space_group": "Pnma", "share_of_atoms": 0.37, "formation_energy_eV_per_atom": -0.468, "structure_is_from": "the Materials Project"}], "energy_above_that_mixture_meV_per_atom": -51}, "structure": {"cell": {"a": 7.353}, "sites": [["Na", "4a", 0, 0, 0], ["Am", "4b", 0.5, 0.5, 0.5], ["Ir", "4c", 0.25, 0.25, 0.25], ["H", "24g", 0.0219, 0.25, 0.25]], "relaxed_in": "r²SCAN", "before_relaxation": {"source": "a calculated one, made by putting other elements into a structure from the Materials Project or the Crystallography Open Database, with its cell estimated from like compounds, by learned potentials and a fit to DFT's volumes", "space_group": "F-43m", "cell": {"a": 7.386}, "sites": [["Na", "4a", 0, 0, 0], ["Am", "4b", 0.5, 0.5, 0.5], ["Ir", "4c", 0.25, 0.25, 0.25], ["H", "24g", 0.0229, 0.25, 0.25]]}}, "notes_on_the_results": {"notes": ["Through its 12 H, Na shares faces with 6 Am and 4 Ir, and corners with 12 Na. Through its 12 H, Am shares faces with 6 Na and 4 Ir, and corners with 12 Am. Through its 6 H, Ir shares faces with 4 Na and 4 Am.", "The formation energy is relative to bcc Na, distorted double hcp Am (antiferromagnetic in r²SCAN, unlike the real metal), fcc Ir and H₂ molecules.", "The relaxed crystal is itself among the listed phases, one built by analogy with a form of NaCaIrH₆.", "The band gap is direct, at X. Both edges of the gap belong to the majority spin. r²SCAN puts the filled 5f levels of americium too high and the empty ones too low, so the real gap may be much wider than r²SCAN's.", "With spin–orbit coupling it has no gap, as the valence and conduction bands, of both spins together, touch."]}, "run_times": {"relaxation_and_ground_state": ["r²SCAN single point, 7 runs (spin-polarised): from 12 s (9 atoms, 6×6×6 k-mesh, light settings) to 25 s (18 atoms, 108 k-points, light settings) on 4 vCPUs (Intel Xeon), summing to 2.1 min.", "r²SCAN single point, 4 runs (spin-polarised): from 14 s (36 atoms, 64 k-points, light settings) to 34 s (36 atoms, 128 k-points) on 16 vCPUs (Intel Xeon), summing to 79 s.", "r²SCAN relaxation (9 atoms, 6×6×6 k-mesh, spin-polarised, 4 steps): 46 s on 4 vCPUs (Intel Xeon).", "r²SCAN single point with band energies, 4 runs (9 atoms, spin-polarised): from 11 s (5×5×5 k-mesh, bands at 10 k-points) to 24 s (8×8×8 k-mesh, bands at 17 k-points) on 4 vCPUs (Intel Xeon), summing to 75 s.", "r²SCAN+SOC single point with band energies (9 atoms, 5×5×5 k-mesh, bands at 10 k-points): 44 s on 4 vCPUs (Intel Xeon).", "Together these used 40 vCPU-minutes."]}}